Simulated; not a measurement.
{"formula": "PrIr3B2", "space_group": "P6/mmm", "property": "Bader charges", "method": {"name": "r²SCAN, with Bader's analysis of the density", "program": "our DFT code", "known_error": "In our tests on ten compounds of lanthanides with 4f in the core, our DFT code's charge on the lanthanide was 0.03 to 0.08 e higher than VASP's, and no other element's differed by more."}, "notes": ["A Bader charge is not an oxidation state: in a salt it's usually smaller, and in an alloy it also counts how the atoms share the space.", "Our own script averages the atoms' charges, and gives any maximum of the density on a bond between two like atoms of a non-metal or metalloid to those atoms.", "Electrons between the atoms, as in an electride, count as an atom's unless the density has a maximum there.", "The values leave out spin–orbit coupling.", "The remaining notes are on the crystal's structure and ground state.", "Pr is calculated as trivalent, with its 4f electrons held in the core, so their moment and levels are left out. Its PAW file is pslibrary's, regenerated with an added f projector that was set by agreement with VASP.", "The ground state's values with spin–orbit coupling are our DFT code's without it, plus the changes that VASP finds in r²SCAN, since our DFT code can't add it with our PAW files that hold 4f electrons in the core."], "values": {"mean_charges_e": {"Pr": 1.62, "Ir": -0.55, "B": 0.02}, "mean_basin_volumes_Å3": {"Pr": 16.9, "Ir": 17.2, "B": 7.1}}, "structure": {"cell": {"a": 5.553, "c": 3.099}, "sites": [["Pr", "1a", 0, 0, 0], ["Ir", "3g", 0.5, 0, 0.5], ["B", "2c", "1/3", "2/3", 0]], "relaxed_in": "r²SCAN", "starting_structure": "a measured one from the Crystallography Open Database"}, "ground_state": {"method": "r²SCAN", "program": "our DFT code", "energy_above_hull_meV_per_atom": 39, "magnetic_order_without_4f_moments": "none"}, "run_times": {"this_property": ["Our DFT code, r²SCAN single point with Bader charges (6 atoms, 1,296 k-points): 26 s on 4 vCPUs (AMD EPYC)."]}}